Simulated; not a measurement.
{"formula": "Sr2ZnBiP", "space_group": "P2_1/m", "property": "point defect", "of": {"defect": "Li on Sr's site", "site": ["Sr", "2e", 0.1946, 0.25, 0.3932]}, "method": {"name": "r²SCAN+rVV10 supercell at one k-point, searched from several starting structures in PBEsol, corrected for its size, and set against HSE06's band edges", "program": "VASP 6.6.1, with our DFT code for the band edges and the permittivity, and pydefect 0.10.1 for the correction", "known_error": "Twenty-four acceptors' levels were 0.26 eV from measured ones on average, and mostly too deep; formation energies were 0.5 eV off for Schottky and Frenkel pairs, nearly all in halides, and a like calculation of neutral oxygen vacancies was 0.8 eV off."}, "notes": ["Charges from +1 to −1 were calculated, in a supercell of 50 atoms whose images lie 11.2 Å apart. There, at one mean-value k-point, away from Γ, VASP relaxed eleven defect structures with PBEsol, and then, with r²SCAN+rVV10, the best at each charge that the defect held. A relaxation stops, often at its first step in the second functional, once it is predicted to gain under 4 meV more in the first or 8 meV in the second, and that gain is counted. One that runs out of steps may have up to 50 meV left. The size correction (after Kumagai and Oba) uses a static permittivity of 13 to 20 by axis. Of two sites it is on the one that is lowest at a charge of −1, by 0.05 eV in PBEsol. Its other charges were started only there, and on another site its levels may differ.", "Only the nearest neighbours are listed, so longer bonds may be left out.", "The remaining notes are on the crystal's structure and ground state.", "Without spin–orbit coupling, the gap in r²SCAN+rVV10 of a compound of Pb, Bi or Po can be far wider than the real one, as it is in PbTe and Bi₂Te₃.", "With spin–orbit coupling a gap in r²SCAN+rVV10 is usually too narrow, so it needn't be nearer the real one than the gap without."], "caution": "Some of these results are doubtful; see the notes after them.", "structure": {"cell": {"a": 7.585, "b": 4.484, "c": 9.378, "beta": 106.74}, "sites": [["Sr", "2e", 0.1946, 0.25, 0.3932], ["Sr", "2e", 0.2259, 0.25, 0.9733], ["Zn", "2e", 0.5191, 0.25, 0.74], ["Bi", "2e", 0.6938, 0.25, 0.3014], ["P", "2e", 0.8286, 0.25, 0.8235]], "relaxed_in": "r²SCAN+rVV10", "starting_structure": "a calculated one from the Alexandria database"}, "values": {"host_band_gap_eV": 0.84, "stable_charges": [0, -1], "transition_levels": [{"charges": "0/-1", "above_valence_band_eV": 0.01, "below_conduction_band_eV": 0.83, "kind": "shallow acceptor"}], "formation_energy_with_fermi_level_at_valence_band_top_eV": {"0": 1.48, "-1": 1.49}, "formation_energy_with_fermi_level_in_mid_gap_eV": 1.07, "growth_for_these_energies": {"favours_the_defect": "most", "chemical_potentials_from_elements_at_0_K_eV": {"Li": -0.93, "Sr": -1.53}, "in_equilibrium_with": ["solid Sr₄Bi₃ (structure by analogy)", "solid Sr₄Zn₅₁ from the Materials Project", "solid Sr₂ZnP₂ from Alexandria", "solid SrZn₂P₂ from the Materials Project", "solid LiSrBi from the Materials Project"]}}, "ground_state": {"method": "r²SCAN+rVV10", "program": "our DFT code", "energy_above_hull_meV_per_atom": 3, "magnetic_order": "none"}, "notes_on_the_results": {"notes": ["Aligned by the mean electrostatic potential, HSE06's valence-band top lies 0.18 eV below r²SCAN+rVV10's, and its conduction-band bottom 0.12 eV above r²SCAN+rVV10's, whose gap is 0.54 eV with the supercell's settings. These values leave out spin–orbit coupling, which narrows the ground state's gap by 0.14 eV. Unless it is said below, a deep level stays put while those edges move, so its depth changes by that edge's shift.", "The level (0/−1) is shallow: no deeper state of its hole was found by a search that began in PBEsol, and a hydrogen-like model with a calculated band mass of 0.16 free-electron masses binds it by under 0.01 eV.", "At a charge of −1, it has 2 P at 2.58 Å, 2 Zn at 3.36 Å and 1 Bi at 3.61 Å, where Sr had 2 P at 3.00 Å, 3 Zn at 3.47 to 3.59 Å and 3 Bi at 3.54 to 3.64 Å (of which 1 Zn is now 3.95 Å away and 2 Bi are now 4.04 Å away), and lies 0.6 Å off the site.", "These energies put the crystal 3 meV per atom above its competing phases of other formulas, which is within the functional's error, so it is taken as level with them, which narrows the chemical potentials' range or fixes them.", "With the Fermi level at the valence-band top, the formation energy is 2.61 eV at a charge of +1. By these runs that charge is never stable, and in a larger cell the defect may not keep it."]}, "run_times": {"this_property": ["Our DFT code, r²SCAN single point, 2 runs (10 atoms): 10 s (36 k-points) and 22 s (120 k-points) on 4 vCPUs (AMD EPYC).", "Our DFT code, r²SCAN single point with band energies (10 atoms, 72 k-points, bands at 134 k-points): 13 s on 16 vCPUs (AMD EPYC).", "Our DFT code, r²SCAN single point with band energies, 2 runs (10 atoms, 72 k-points): 16 s (bands at 16 k-points) and 16 s (bands at 15 k-points) on 4 vCPUs (AMD EPYC).", "Our DFT code, HSE06 single point with band energies (10 atoms, 50 k-points, bands at 1 k-point): 1.7 min on 16 vCPUs (AMD EPYC).", "Our DFT code, r²SCAN single point with band energies (10 atoms, 72 k-points, bands at 4 k-points): 19 s on 4 vCPUs (Intel Xeon).", "Our DFT code, r²SCAN DFPT Γ-point phonons, permittivity and Born charges with their ground state (10 atoms, 120 k-points, further k-points of its own for the field's response): 1.9 min on 16 vCPUs (AMD EPYC).", "pydefect, finite-size charge corrections, 10 runs: 2 s each on 4 vCPUs (Intel Xeon), summing to 20 s.", "Its runs, timed or not, include those on the perfect crystal, and any on an element, but not those behind its hull of competing phases."]}}